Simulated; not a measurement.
{"title": "First ligand exchange, on hydroxylated wurtzite ZnO(10-10), with 3.0 terminal OH, 3.0 bridging OH and 3.0 H₂O per nm²: Hf(NMe₂)₄ binds at O–H and loses NMe₂ as HNMe₂", "sort": "first ligand exchange", "process": "Steps of this sort occur in a precursor's half-cycle of atomic layer deposition. These molecules and this surface are one of many combinations that were calculated for comparison, and need not be a working process.", "equation": "O–H* + Hf(NMe₂)₄ → O–Hf(NMe₂)₃* + HNMe₂", "notation": "A star marks what is bound to the surface. NMe₂ is dimethylamido.", "surface": "hydroxylated wurtzite ZnO(10-10), with 3.0 terminal OH, 3.0 bridging OH and 3.0 H₂O per nm²", "molecules": ["Hf(NMe₂)₄, tetrakis(dimethylamido)hafnium (TDMAH)", "HNMe₂, dimethylamine"], "series": [{"series": "on several surfaces: Hf(NMe₂)₄ binds at X–H and loses NMe₂ as HNMe₂", "what_changes": "the surface", "here": "hydroxylated wurtzite ZnO(10-10), with 3.0 terminal OH, 3.0 bridging OH and 3.0 H₂O per nm²"}, {"series": "on hydroxylated wurtzite ZnO(10-10), with 3.0 terminal OH, 3.0 bridging OH and 3.0 H₂O per nm²: M(NMe₂)₄ binds at O–H and loses NMe₂ as HNMe₂", "what_changes": "the central atom M", "here": "Hf"}, {"series": "on hydroxylated wurtzite ZnO(10-10), with 3.0 terminal OH, 3.0 bridging OH and 3.0 H₂O per nm²: HfL₄ binds at O–H and loses L as HL", "what_changes": "the ligand L", "here": "NMe₂"}], "method": {"slab": "The slab was cut from the bulk crystal, with 4 bilayers, of which the lowest 2 are held. Water was partly split on it, at places that were sought with the learned potential PET-MAD and ranked in r²SCAN+rVV10. Its back has the same ending, which is held too. The cell has r²SCAN+rVV10's own lattice constants. For this record DFT relaxed all but the 88 held atoms of the slab's 176 (Zn₆₄H₃₂O₈₀), in a periodic cell of 12.90 by 10.39 Å at 90° (1.34 nm²) that is 32.5 Å high.", "dft": "Plane-wave PAW DFT in our DFT code, with a cutoff of 540 eV (around which the plane waves fade out), the Γ point alone, Gaussian smearing of 0.01 eV and a dipole correction. Each gas is one molecule in a box, at the same cutoff. Structures were converged on r²SCAN+rVV10's own forces, to 0.03 eV/Å unless a doubt says otherwise, by our optimiser, in which a learned potential only chooses the next point. Each energy is then a single point with a search for lower electronic states, magnetic ones included. The values in HSE06-D3(BJ), rev-vdW-DF2 and RPBE are such single points on r²SCAN+rVV10's structures, and not those methods' own minima or saddles. RPBE has no dispersion term, so can put a state that dispersion binds, as it does a large adsorbed molecule, far too high. The values on a finer k-mesh are single points on the same structures. VASP 6.6.1 repeated r²SCAN+rVV10's single points, with its own PAW datasets and a cutoff of 600 eV.", "search": "Paths were searched with the potential PET-MAD (PET-MAD-S 1.6, learned from r²SCAN without spin), with D3(BJ) added. From 30 choices of reacting atoms it relaxed 199 poses with the bonds half made, tried to climb from 32 of them to saddles, and drove the bonds from 20 other starts, and found 39 paths, repeats included. The choices were of these sorts: at an OH bonded to one Zn, with that group's own hydrogen; at an OH₂ bonded to one Zn, with that group's own hydrogen; at an OH bonded to three Zn, with that group's own hydrogen; at an OH₂ bonded to one Zn, with the proton of a neighbour, an OH bonded to one Zn; at an OH bonded to three Zn, with the proton of a neighbour, an OH bonded to one Zn; at an OH bonded to one Zn, with the proton of a neighbour, an OH bonded to three Zn; at an OH bonded to one Zn, with the proton of a neighbour, an OH₂ bonded to one Zn; at an OH₂ bonded to one Zn, with that group's own hydrogen, from a start that also touches an O atom bonded to three Zn; and 4 more. A second learned potential made 186 further searches for saddles and relaxed 200 poses of the adsorbed gas. One of the lowest paths was then tried in DFT. Each saddle has a negative curvature in DFT, and was followed down on both sides. A lower path, or another reaction altogether, may exist. Any barrier between the gas and the path's start wasn't searched for in DFT.", "zero_point_terms": "They are harmonic, from the vibrations of 20 atoms at and around the reacting bonds, with all the others held. Each is for r²SCAN+rVV10's own states, and needn't suit a method whose value is between others. None is given for a value whose free molecule isn't wholly among those atoms.", "warnings": "The optimiser's points go through the program's interface for dynamics, which can warn of a trajectory's energy whenever the search jumps to an unrelated structure. A real change of electronic state at a given structure shows against its single point, and is then listed as a doubt."}, "known_errors": ["This sort of step missed our check against measurements. Against 4 measured apparent activation energies, of silanes with silica's OH and of water with Al–CH₃, with zero-point terms added, r²SCAN+rVV10 was off by 0.27 eV on average (31% of their mean size), and too low in 2. On the same structures the error was 0.26 eV (30%) in HSE06-D3(BJ), 0.28 eV (33%) in rev-vdW-DF2, 0.48 eV (56%) in RPBE. Of 5 differences over 0.3 eV between those cases, r²SCAN+rVV10 had the right sign in 3, and was off by 0.45 eV (55%) on average. One reference was measured in supercritical CO₂, and one is our slope through two measured rates. No barrier of a metal precursor, or on a nitride, was checked. As a rough test of energies, one molecule's ligand exchanges in r²SCAN+rVV10 released this share of a whole cycle's measured heat, which includes the film's condensation: 72% for Al₂O₃.", "In 97 random steps of this kind, searched with one potential, a second search with twice the tries found a path more than 0.1 eV lower, or one with no barrier, in 16, where barriers averaged 0.9 eV. Three slower ones hadn't ended, and neither search can find a mechanism that wasn't among its routes.", "On our structures, mostly of non-metals, VASP's single points repeated 133 of r²SCAN+rVV10's barriers to 0.008 eV on average (1% of their mean size), and 159 reaction energies to 0.012 eV (1%). A finer k-mesh moved such values by under 0.01 eV on average (under 1%), and by 0.17 eV at most.", "Energies are electronic ones, extrapolated to no smearing, with no zero-point, thermal or entropy terms and no spin–orbit coupling. They hold for this slab and coverage, and the slab's size wasn't varied for this case."], "doubts": ["Some of these results are doubtful; see the notes after them."], "reacting_bonds": {"site_and_mechanism": "at an OH bonded to one Zn, with the proton of a neighbour, an OH₂ bonded to one Zn", "bonds_to_form": ["H169–N188", "Hf177–O164"], "bonds_to_break": ["O162–H169"], "bonds_free_to_break_or_stay": ["Hf177–N188"]}, "outcome": "One saddle was found on the path. The path's largest rise is from the path's end to the products apart.", "values": [{"quantity": "barrier", "definition": "The energy of the saddle less that of the path's start.", "eV": {"r²SCAN+rVV10": 0.0, "HSE06-D3(BJ)": 0.01, "rev-vdW-DF2": -0.01, "RPBE": -0.04, "r²SCAN+rVV10 on a finer k-mesh": 0.0, "r²SCAN+rVV10 in VASP": 0.0}, "agreement": "The slab's 3 methods with dispersion lie on both sides of zero, and span 0.02 eV.", "zero_point_term_to_add_eV": {"r²SCAN+rVV10": -0.04}}, {"quantity": "saddle's energy from the gas", "definition": "The energy of the saddle less that of the reactants apart. It's negative where the saddle lies below the gas's level.", "eV": {"r²SCAN+rVV10": -1.64, "HSE06-D3(BJ)": -1.49, "rev-vdW-DF2": -1.19, "RPBE": 0.92, "r²SCAN+rVV10 on a finer k-mesh": -1.63, "r²SCAN+rVV10 in VASP": -1.68}, "agreement": "The slab's 3 methods with dispersion agree on the sign, and span 0.45 eV, or 27% of r²SCAN+rVV10's value. RPBE, without dispersion, has the opposite sign to r²SCAN+rVV10."}, {"quantity": "reverse barrier", "definition": "The energy of the saddle less that of the path's end.", "eV": {"r²SCAN+rVV10": 0.14, "HSE06-D3(BJ)": 0.15, "rev-vdW-DF2": 0.17, "RPBE": 0.34, "r²SCAN+rVV10 on a finer k-mesh": 0.14, "r²SCAN+rVV10 in VASP": 0.13}, "agreement": "The slab's 3 methods with dispersion span 0.03 eV, or 21% of r²SCAN+rVV10's value.", "zero_point_term_to_add_eV": {"r²SCAN+rVV10": -0.11}}, {"quantity": "largest rise", "definition": "Each method's own largest rise from one state to a later one, between the reactants and the products, among the states that it calculated. In r²SCAN+rVV10 it's from the path's end to the products apart.", "eV": {"r²SCAN+rVV10": 0.09, "HSE06-D3(BJ)": 0.01, "rev-vdW-DF2": 0.0, "RPBE": 0.96, "r²SCAN+rVV10 on a finer k-mesh": 0.08, "r²SCAN+rVV10 in VASP": 0.1}, "agreement": "The slab's 3 methods with dispersion span 0.09 eV.", "zero_point_term_to_add_eV": {"r²SCAN+rVV10": -0.06}}, {"quantity": "adsorption energy", "definition": "The energy of the path's start less that of the reactants apart. It's negative where the gas binds, before it reacts. Only places near the reacting sites were searched.", "eV": {"r²SCAN+rVV10": -1.64, "HSE06-D3(BJ)": -1.5, "rev-vdW-DF2": -1.19, "RPBE": 0.96, "r²SCAN+rVV10 on a finer k-mesh": -1.63, "r²SCAN+rVV10 in VASP": -1.68}, "agreement": "The slab's 3 methods with dispersion agree on the sign, and span 0.45 eV, or 27% of r²SCAN+rVV10's value. RPBE, without dispersion, has the opposite sign to r²SCAN+rVV10."}, {"quantity": "reaction energy", "definition": "The energy of the products apart less that of the reactants apart. It's negative where the step releases energy. The surface after was relaxed from this path's end, and may not be in its lowest form.", "eV": {"r²SCAN+rVV10": -1.68, "HSE06-D3(BJ)": -1.73, "rev-vdW-DF2": -1.38, "RPBE": -0.38, "r²SCAN+rVV10 on a finer k-mesh": -1.68, "r²SCAN+rVV10 in VASP": -1.71}, "agreement": "The slab's 3 methods with dispersion agree on the sign, and span 0.35 eV, or 21% of r²SCAN+rVV10's value. RPBE, without dispersion, has the same sign as r²SCAN+rVV10."}, {"quantity": "reaction energy to the lowest product found", "definition": "The same equation's energy, to the lowest product of a separate search over sites and conformers, which a learned potential proposed and DFT relaxed. No path to that product was calculated. This case's series take this value. Its route or site, before it relaxed: at an OH bonded to one Zn, with the proton of a neighbour, an OH₂ bonded to one Zn. In it O162 is bonded to H159, Zn141 and Hf177; O164 is bonded to H173, Zn149 and Hf177; Hf177 is bonded to N179, N206, N197, O162 and O164.", "eV": {"r²SCAN+rVV10": -1.74, "HSE06-D3(BJ)": -1.78, "rev-vdW-DF2": -1.43, "RPBE": -0.46, "r²SCAN+rVV10 on a finer k-mesh": -1.73, "r²SCAN+rVV10 in VASP": -1.76}, "agreement": "The slab's 3 methods with dispersion agree on the sign, and span 0.35 eV, or 20% of r²SCAN+rVV10's value. RPBE, without dispersion, has the same sign as r²SCAN+rVV10."}, {"quantity": "reaction energy before anything leaves", "definition": "The energy of the path's end less that of the reactants apart.", "eV": {"r²SCAN+rVV10": -1.77, "HSE06-D3(BJ)": -1.64, "rev-vdW-DF2": -1.37, "RPBE": 0.58, "r²SCAN+rVV10 on a finer k-mesh": -1.76, "r²SCAN+rVV10 in VASP": -1.81}, "agreement": "The slab's 3 methods with dispersion agree on the sign, and span 0.40 eV, or 23% of r²SCAN+rVV10's value. RPBE, without dispersion, has the opposite sign to r²SCAN+rVV10."}, {"quantity": "desorption energy of what leaves", "definition": "The energy of the products apart less that of the path's end. It includes the surface's relaxation afterwards, and no barrier to it was searched for.", "eV": {"r²SCAN+rVV10": 0.09, "HSE06-D3(BJ)": -0.09, "rev-vdW-DF2": -0.01, "RPBE": -0.96, "r²SCAN+rVV10 on a finer k-mesh": 0.08, "r²SCAN+rVV10 in VASP": 0.1}, "agreement": "The slab's 3 methods with dispersion disagree on the sign, and span 0.18 eV. RPBE, without dispersion, has the opposite sign to r²SCAN+rVV10.", "zero_point_term_to_add_eV": {"r²SCAN+rVV10": -0.06}}], "notes": ["In the potential, 2 of the 39 paths that were found reached the product with no saddle.", "DFT's first path had no barrier, and ended on the surface, before anything left, at -2.13 eV from the reactants apart in r²SCAN+rVV10. It then tried the proposed paths whose products the potential put lower. This record gives the second path. The first's last energy is -1.15 eV.", "No rate is given, since the barrier or the vibrations that were calculated don't support one."], "states": {"about": "All of these are r²SCAN+rVV10's, unless a key names another method. An atom's number is its place in the cell, and a bonded neighbour is any atom within about 1.3 times the sum of the covalent radii, which at a saddle can be a mere contact. Energies count from the surface before the step, with any arriving gas far away. An imaginary wavenumber is from DFT's curvature along a direction that the optimiser's model gave, so its size is a lower limit. Stiff vibrations are the harmonic ones above 1300 cm⁻¹, of the atoms around the reacting bonds alone. A slab's gap and edges are those of the whole thin slab at its k-points, surface states and underside included, so they aren't the material's own. Where a molecule has no bound empty level, its LUMO is a state of its box. The dipole is the whole cell's, and is positive where its positive end is on top.", "in_order": [{"state": "the surface before the step", "is": "a minimum", "lengths_Å": {"O162–H169": 1.0}, "stiff_vibrations_per_cm": [1700, 3004, 3072, 3839], "bonded_neighbours_Å": {"O162": "H169 1.00, H159 1.00, Zn141 2.02", "O164": "H173 0.96, Zn149 1.93", "H169": "O162 1.00"}, "bader_charges_e": {"O162": -1.26, "O164": -1.25, "H169": 0.64}, "gap_eV": {"r²SCAN+rVV10": 1.8, "HSE06-D3(BJ)": 3.14}, "band_edges_from_the_vacuum_eV": {"r²SCAN+rVV10": {"highest_filled": -5.87, "lowest_empty": -4.07}, "HSE06-D3(BJ)": {"highest_filled": -6.81, "lowest_empty": -3.67}}, "dipole_e_Å": -0.04}, {"state": "the arriving gas", "is": "a molecule of HfC₈H₂₄N₄", "lengths_Å": {"Hf177–N188": 2.04}, "bonded_neighbours_Å": {"Hf177": "N179 2.03, N197 2.03, N206 2.04, N188 2.04", "N188": "C187 1.44, C189 1.45, Hf177 2.04"}, "bader_charges_e": {"Hf177": 2.4, "N188": -1.27}, "homo_lumo_gap_eV": {"r²SCAN+rVV10": 4.44, "HSE06-D3(BJ)": 4.79}}, {"state": "the path's start", "is": "a minimum", "energy_eV": -1.64, "lengths_Å": {"H169–N188": 1.56, "Hf177–O164": 2.19, "O162–H169": 1.06, "Hf177–N188": 2.14}, "bonded_neighbours_Å": {"O162": "H159 0.99, H169 1.06, Zn141 1.98", "O164": "H173 0.97, Zn149 1.92, Hf177 2.19", "H169": "O162 1.06", "Hf177": "N179 2.06, N197 2.07, N206 2.10, N188 2.14, O164 2.19", "N188": "C187 1.46, C189 1.46, Hf177 2.14"}, "bader_charges_e": {"O162": -1.27, "O164": -1.28, "H169": 0.6, "Hf177": 2.5, "N188": -1.25, "sum over the atoms from the gas": 0.08}, "gap_eV": {"r²SCAN+rVV10": 0.37, "HSE06-D3(BJ)": 1.33}, "dipole_e_Å": -0.12}, {"state": "the saddle", "is": "a saddle", "energy_eV": -1.64, "lengths_Å": {"H169–N188": 1.43, "Hf177–O164": 2.19, "O162–H169": 1.12, "Hf177–N188": 2.17}, "angles_deg": {"O162–H169–N188": 167, "Hf177–N188–H169": 108, "N188–Hf177–O164": 87}, "imaginary_wavenumber_per_cm": 138, "bonded_neighbours_Å": {"O162": "H159 0.99, H169 1.12, Zn141 1.96", "O164": "H173 0.97, Zn149 1.92, Hf177 2.19", "H169": "O162 1.12", "Hf177": "N179 2.06, N197 2.07, N206 2.08, N188 2.17, O164 2.19", "N188": "C187 1.47, C189 1.47, Hf177 2.17"}, "bader_charges_e": {"O162": -1.27, "O164": -1.28, "H169": 0.58, "Hf177": 2.49, "N188": -1.24}, "gap_eV": {"r²SCAN+rVV10": 0.46, "HSE06-D3(BJ)": 1.43}, "dipole_e_Å": -0.06}, {"state": "the path's end", "is": "a minimum", "energy_eV": -1.77, "lengths_Å": {"H169–N188": 1.08, "Hf177–O164": 2.19, "O162–H169": 1.56, "Hf177–N188": 2.26}, "bonded_neighbours_Å": {"O162": "H159 0.97, Zn141 1.90", "O164": "H173 0.97, Zn149 1.94, Hf177 2.19", "H169": "N188 1.08", "Hf177": "N179 2.04, N206 2.04, N197 2.07, N188 2.26, O164 2.19", "N188": "H169 1.08, C187 1.47, C189 1.48, Hf177 2.26"}, "bader_charges_e": {"O162": -1.27, "O164": -1.29, "H169": 0.51, "Hf177": 2.48, "N188": -1.21}, "gap_eV": {"r²SCAN+rVV10": 0.88, "HSE06-D3(BJ)": 1.86}, "dipole_e_Å": 0.21}, {"state": "the surface after the step", "is": "a minimum", "lengths_Å": {"Hf177–O164": 2.27}, "stiff_vibrations_per_cm": [3063, 3752], "bonded_neighbours_Å": {"O162": "H159 1.00, Zn141 1.97, Hf177 2.07", "O164": "H173 0.97, Zn149 1.95, Hf177 2.27", "Hf177": "N206 2.04, N197 2.06, N179 2.06, O162 2.07, O164 2.27"}, "bader_charges_e": {"O162": -1.31, "O164": -1.28, "Hf177": 2.53}, "gap_eV": {"r²SCAN+rVV10": 0.38, "HSE06-D3(BJ)": 1.36}, "band_edges_from_the_vacuum_eV": {"r²SCAN+rVV10": {"highest_filled": -4.62, "lowest_empty": -4.24}, "HSE06-D3(BJ)": {"highest_filled": -5.22, "lowest_empty": -3.87}}, "dipole_e_Å": -0.17, "other_bonds_since_the_reactants": "O162–Hf177 formed"}, {"state": "the leaving gas", "is": "a molecule of C₂H₇N", "lengths_Å": {"H169–N188": 1.01}, "bonded_neighbours_Å": {"H169": "N188 1.01", "N188": "H169 1.01, C187 1.45, C189 1.45"}, "bader_charges_e": {"H169": 0.34, "N188": -1.03}, "homo_lumo_gap_eV": {"r²SCAN+rVV10": 5.15, "HSE06-D3(BJ)": 5.61}}]}, "structures": {"about": "Positions in Å of the reacting groups and the atoms that hold them, with the vacuum along +z. The slab is periodic in its plane, so two bonded atoms may be printed a cell apart. The minima and saddles are r²SCAN+rVV10's.", "the path's start": "Zn141 4.84 7.84 17.71; Zn149 1.60 7.75 17.70; H159 4.85 5.79 19.01; O162 4.95 6.72 19.34; O164 1.16 7.36 19.52; H169 4.28 6.94 20.12; H173 0.20 7.36 19.58; Hf177 1.65 6.57 21.50; C178 -0.44 8.91 21.50; N179 -0.04 7.62 22.03; C180 -1.04 7.12 22.94; H181 -1.37 8.85 20.91; H182 -0.64 9.63 22.32; H183 0.33 9.34 20.86; H184 -1.23 7.82 23.77; H185 -0.73 6.16 23.37; H186 -2.01 6.96 22.43; C187 4.58 7.36 22.36; N188 3.54 7.57 21.35; C189 3.56 8.97 20.92; H190 4.43 8.01 23.23; H191 4.57 6.33 22.70; H192 5.57 7.59 21.94; H193 2.82 9.15 20.14; H194 4.54 9.24 20.52; H195 3.35 9.66 21.76; C196 2.02 6.80 24.46; N197 1.92 5.80 23.40; C198 1.93 4.48 23.97; H199 1.99 7.81 24.05; H200 2.95 6.69 25.03; H201 1.19 6.71 25.18; H202 1.80 3.72 23.20; H203 2.88 4.26 24.49; H204 1.13 4.35 24.71; C205 2.86 3.94 20.73; N206 1.59 4.65 20.64; C207 0.41 3.83 20.70; H208 3.65 4.60 21.11; H209 2.81 3.08 21.41; H210 3.22 3.57 19.76; H211 -0.48 4.45 20.87; H212 0.20 3.28 19.76; H213 0.45 3.08 21.50", "the saddle": "Zn141 4.85 7.83 17.73; Zn149 1.61 7.75 17.69; H159 4.84 5.82 19.06; O162 4.93 6.76 19.36; O164 1.18 7.35 19.52; H169 4.24 7.01 20.20; H173 0.22 7.34 19.58; Hf177 1.65 6.56 21.51; C178 -0.43 8.92 21.48; N179 -0.04 7.63 22.01; C180 -1.05 7.13 22.92; H181 -1.35 8.86 20.87; H182 -0.63 9.64 22.29; H183 0.35 9.34 20.84; H184 -1.24 7.83 23.75; H185 -0.75 6.18 23.35; H186 -2.02 6.98 22.40; C187 4.57 7.36 22.37; N188 3.56 7.56 21.33; C189 3.54 8.98 20.95; H190 4.36 7.96 23.26; H191 4.61 6.32 22.67; H192 5.56 7.66 21.99; H193 2.82 9.15 20.15; H194 4.53 9.31 20.60; H195 3.27 9.63 21.80; C196 1.98 6.86 24.48; N197 1.91 5.86 23.44; C198 1.98 4.54 24.01; H199 1.90 7.87 24.07; H200 2.92 6.80 25.05; H201 1.15 6.75 25.20; H202 1.86 3.78 23.25; H203 2.93 4.36 24.53; H204 1.18 4.39 24.76; C205 2.85 3.96 20.75; N206 1.57 4.65 20.70; C207 0.40 3.80 20.74; H208 3.64 4.64 21.11; H209 2.84 3.09 21.43; H210 3.19 3.59 19.77; H211 -0.50 4.40 20.93; H212 0.20 3.27 19.79; H213 0.46 3.03 21.53", "the path's end": "Zn141 4.87 7.82 17.82; Zn149 1.63 7.76 17.70; H159 4.92 5.90 19.15; O162 4.96 6.83 19.44; O164 1.20 7.33 19.54; H169 3.98 7.30 20.55; H173 0.23 7.25 19.54; Hf177 1.51 6.60 21.58; C178 -0.65 8.88 21.39; N179 -0.22 7.62 21.96; C180 -1.22 7.11 22.88; H181 -1.58 8.77 20.82; H182 -0.83 9.63 22.17; H183 0.11 9.28 20.71; H184 -1.44 7.83 23.68; H185 -0.88 6.18 23.34; H186 -2.17 6.91 22.35; C187 4.43 7.56 22.50; N188 3.47 7.72 21.40; C189 3.28 9.15 21.10; H190 4.05 8.02 23.41; H191 4.59 6.50 22.70; H192 5.39 8.02 22.23; H193 2.67 9.27 20.21; H194 4.25 9.64 20.92; H195 2.79 9.66 21.93; C196 1.71 7.19 24.59; N197 1.82 6.16 23.58; C198 2.15 4.90 24.20; H199 1.45 8.15 24.14; H200 2.64 7.32 25.16; H201 0.92 6.95 25.33; H202 2.17 4.09 23.47; H203 3.14 4.93 24.71; H204 1.42 4.63 24.98; C205 2.76 4.08 20.86; N206 1.43 4.66 20.94; C207 0.33 3.73 20.91; H208 3.53 4.83 21.09; H209 2.90 3.25 21.57; H210 3.01 3.69 19.86; H211 -0.60 4.25 21.16; H212 0.17 3.27 19.93; H213 0.46 2.91 21.64"}, "notes_on_the_results": {"doubts": ["What leaves is still bonded at the path's end (Hf177–N188), yet its leaving costs little or nothing. The surface's rearrangement afterwards probably hides that cost, so the desorption energy and the largest rise may be far too low.", "One of the potential's lowest adsorbed complexes reacted as DFT relaxed it, by this step or another, so there may be a way with no barrier, or a deeper well before the saddle."]}, "run_times": ["search for the step's paths with the learned potential PET-MAD and D3(BJ) (213 atoms): 9,425 s on 16 vCPUs (AMD EPYC).", "first guesses at the step's saddles with the learned potential PET-MAD and D3(BJ) (213 atoms): 1,225 s on 16 vCPUs (AMD EPYC).", "searches for saddles and their ends with a learned potential, and not DFT, 3 runs (213 atoms): 32 to 428 s each on one shared H100.", "relaxations with a learned potential, and not DFT, 2 runs (203 to 213 atoms): 44 to 48 s each on one shared H100.", "checks of the proposed structures with the learned potential PET-MAD and D3(BJ), 2 runs (213 atoms): 73 to 3,224 s each on 8 vCPUs (Intel Xeon).", "r²SCAN+rVV10 relaxation in our DFT code, with the learned potential PET-MAD choosing the steps, 20 runs (176 to 213 atoms): 60 to 750 s each on 16 vCPUs (AMD EPYC, Intel Xeon).", "r²SCAN+rVV10 single point in our DFT code, with a search for lower electronic states, 29 runs (176 to 213 atoms): 91 to 1,092 s each on 16 vCPUs (AMD EPYC, AMD EPYC 9R45, Intel Xeon, Intel Xeon 6975P-C).", "r²SCAN+rVV10 relaxation of a molecule in our DFT code, with the learned potential PET-MAD choosing the steps (37 atoms): 97 s on 16 vCPUs (AMD EPYC).", "r²SCAN+rVV10 single point of a molecule in our DFT code, with a search for lower electronic states, 2 runs (37 atoms): 53 to 132 s each on 16 vCPUs (AMD EPYC, Intel Xeon).", "r²SCAN+rVV10 search for saddles and their ends in our DFT code, with the learned potential PET-MAD choosing the steps, 2 runs (213 atoms): 1,772 to 9,456 s each on 16 vCPUs (AMD EPYC, Intel Xeon).", "search for the lowest product with the learned potential PET-MAD and D3(BJ) (213 atoms): 1,738 s on 16 vCPUs (AMD EPYC).", "r²SCAN+rVV10 relaxation of a molecule in our DFT code, with the learned potential PET-MAD choosing the steps, 4 runs (10 atoms): 17 to 25 s each on 8 vCPUs (AMD EPYC, Intel Xeon).", "r²SCAN+rVV10 single point of a molecule in our DFT code, with a search for lower electronic states, 6 runs (10 atoms): 19 to 48 s each on 8 vCPUs (AMD EPYC, Intel Xeon).", "rev-vdW-DF2 single point in our DFT code, with a search for lower electronic states, 4 runs (176 to 203 atoms): 49 to 296 s each on 16 vCPUs (AMD EPYC, Intel Xeon).", "RPBE single point in our DFT code, with a search for lower electronic states, 4 runs (176 to 203 atoms): 50 to 205 s each on 16 vCPUs (AMD EPYC, Intel Xeon).", "HSE06-D3(BJ) single point in our DFT code, with a search for lower electronic states, 3 runs (176 to 203 atoms): 19 to 21 s each on one H100.", "rev-vdW-DF2 single point of a molecule in our DFT code, with a search for lower electronic states (37 atoms): 39 s on 16 vCPUs (AMD EPYC).", "RPBE single point of a molecule in our DFT code, with a search for lower electronic states (37 atoms): 22 s on 16 vCPUs (AMD EPYC).", "HSE06-D3(BJ) single point of a molecule in our DFT code, with a search for lower electronic states (37 atoms): 14 s on one H200.", "rev-vdW-DF2 single point of a molecule in our DFT code, with a search for lower electronic states, 2 runs (10 atoms): 15 to 17 s each on 8 vCPUs (AMD EPYC).", "RPBE single point of a molecule in our DFT code, with a search for lower electronic states, 2 runs (10 atoms): 8 to 12 s each on 8 vCPUs (AMD EPYC).", "HSE06-D3(BJ) single point of a molecule in our DFT code, with a search for lower electronic states, 2 runs (10 atoms): 19 to 20 s each on 8 vCPUs (AMD EPYC).", "HSE06-D3(BJ) single point in our DFT code, with a search for lower electronic states (176 atoms): 403 s on 16 vCPUs (Intel Xeon).", "rev-vdW-DF2 single points on 3 structures in our DFT code, with a search for lower electronic states (213 atoms): 268 s on 16 vCPUs (AMD EPYC).", "RPBE single points on 3 structures in our DFT code, with a search for lower electronic states (213 atoms): 535 s on 16 vCPUs (Intel Xeon).", "HSE06-D3(BJ) single points on 3 structures in our DFT code, with a search for lower electronic states (213 atoms): 110 s on one H100.", "r²SCAN+rVV10 single points on 3 structures in our DFT code, with a search for lower electronic states (213 atoms): 2,591 s on 16 vCPUs (Intel Xeon).", "r²SCAN+rVV10 force constants by finite differences in our DFT code, 11 runs (37 to 213 atoms): 527 to 7,600 s each on 16 vCPUs (AMD EPYC, Intel Xeon, Intel Xeon Platinum 8488C).", "r²SCAN+rVV10 force constants by finite differences in our DFT code, 2 runs (10 atoms): 155 to 179 s each on 8 vCPUs (AMD EPYC).", "rev-vdW-DF2 single points on 4 structures in our DFT code, with a search for lower electronic states (213 atoms): 960 s on 16 vCPUs (Intel Xeon).", "RPBE single points on 4 structures in our DFT code, with a search for lower electronic states (213 atoms): 596 s on 16 vCPUs (Intel Xeon 6975P-C).", "HSE06-D3(BJ) single points on 4 structures in our DFT code, with a search for lower electronic states (213 atoms): 75 s on one H100.", "r²SCAN+rVV10 single points on 4 structures in our DFT code, with a search for lower electronic states (213 atoms): 1,948 s on 16 vCPUs (AMD EPYC)."]}